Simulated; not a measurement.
{"formula": "Sr2NiRuO6", "space_group": "Fm-3m", "property": "electric field gradients and quadrupole couplings", "method": {"name": "r²SCAN+U (U = 2.4 eV on Ni)", "program": "dft", "known_error": "In our tests on 74 crystals, none a known magnet or with a U, 83 quadrupole couplings lay typically 10% from the measured ones, but small ones can be far off, and in four salts with nearly degenerate d orbitals Fe's Mössbauer splittings were mostly 1.6 to 3 times too large."}, "notes": ["The gradients are for atoms at rest. Vzz is the tensor's principal value of largest size. A coupling is the size of eQVzz/h, for the isotope's tabulated quadrupole moment Q (Stone, IAEA, INDC(NDS)-0833, 2021).", "The gradients are those of the magnetic state, whose order, uneven filling of the orbitals or slight distortion can give a site a gradient or an asymmetry that the structure's symmetry forbids. Where it makes a site's atoms differ, the largest is given. An NQR line leaves out the hyperfine field of that order, which would split it.", "The remaining notes are on the crystal's structure and ground state.", "r²SCAN+U can choose the wrong magnetic order, or give one to a crystal that really has none."], "caution": "The crystal's structure or ground state is in some doubt; see the notes after the results.", "values": {"sites": {"Sr": {"Vzz_1e21_V_per_m2": 0.0}, "Ni": {"Vzz_1e21_V_per_m2": 0.0}, "Ru": {"Vzz_1e21_V_per_m2": 0.0}, "O": {"Vzz_1e21_V_per_m2": 6.8, "asymmetry": 0.0, "Vzz_axis": "along ⟨100⟩ (along its bonds to Ni and Ru)", "isotope": "17O", "quadrupole_coupling_size_MHz": 4.21, "highest_NQR_line_MHz": 1.26}}}, "structure": {"cell": {"a": 7.836}, "sites": [["Sr", "8c", 0.25, 0.25, 0.25], ["Ni", "4a", 0, 0, 0], ["Ru", "4b", 0.5, 0.5, 0.5], ["O", "24e", 0.2568, 0, 0]], "relaxed_in": "r²SCAN+U (U = 2.4 eV on Ni)", "starting_structure": "a calculated one from the Materials Project"}, "ground_state": {"method": "r²SCAN+U", "program": "dft", "energy_above_hull_meV_per_atom": 12, "magnetic_order": "ferromagnetic"}, "notes_on_the_results": {"notes": ["Among the atoms of O, Vzz lies along 3 different directions.", "By Löwdin's projections, O's p orbital along the axis of Vzz holds 1.56 electrons, and the two across it 1.70 each on average. These counts move charge from anions to cations, so they compare only between sites with like neighbours, and to about 0.03 electron. In our tests an imbalance of under 0.2 electron followed the gradient poorly.", "The remaining notes are on the crystal's structure and ground state.", "The Ru ions lie on a symmetry axis and, by a rough count from the net moment, may have their d level partly filled. Uniform strains that split it led to no clearly lower state, but no run started from a Jahn–Teller distortion that alternates from ion to ion. So r²SCAN+U could have missed a gap that needs such a distortion, or an order of the orbitals or charges.", "The electrons with a U may settle in several states, and this is the lowest that a search found in this cell.", "The crystal comes out as a metal with its U, which suits insulators: a U favours moments, and an order of charges or orbitals that would open a gap can be missed.", "The ground state leaves out spin–orbit coupling, which is strong on Ru, and can change or remove the moments, and with them the order and any gap."]}, "run_times": {"this_property": ["r²SCAN+U single point with electric field gradients, 2 runs (10 atoms, spin-polarised): 14 s (12×12×12 k-mesh) and 23 s (15×15×15 k-mesh) on 16 vCPUs (AMD EPYC).", "r²SCAN+U single point (10 atoms, 1,024 k-points, spin-polarised): 27 s on 4 vCPUs (AMD EPYC).", "Together these used 12 vCPU-minutes."]}}